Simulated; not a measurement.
{"title": "A matched pair for the selective deposition of Mo: MoCl₅, with BuSH as the inhibitor, on oxidised Cu and on SiO₂", "precursor": "MoCl₅ [molybdenum pentachloride]", "inhibitor": "BuSH [butanethiol]", "co-reactant": "H₂ [hydrogen]", "series": ["Selective deposition: MoCl₅ [molybdenum pentachloride], after BuSH [butanethiol], on two surfaces. The first is each member in turn, and the second is amorphous SiO₂ with 4.1 OH per nm²", "Selective deposition: MoCl₅ [molybdenum pentachloride], after each inhibitor, on two surfaces. The first is Cu₂O(100) with 5.6 bridging OH per nm² (a model of copper's native oxide), and the second is amorphous SiO₂ with 4.1 OH per nm²"], "method": "Plane-wave PAW DFT, on periodic slabs. Learned potentials quenched any glass and proposed the poses and paths, and r²SCAN+rVV10 refined the lowest, so it gives the structures, bond lengths and charges. The other functionals' energies are single points on those structures, with hybrids only where the slab has a gap. A lower pose or path may exist, and only a few sorts of first reaction were searched. On a layer those were up to three sorts at what is left of the surface, and one attack on the inhibitor.", "known_errors": "Such calculations failed our test of whether they predict a measured selectivity. A kinetic rule, which we fixed beforehand, turned their energies into a call of growth on one surface, on the other, or with no selectivity. It was right for 22 of 50 published cases (44%), where always saying “no selectivity” is right for 25. Of the 25 selective cases it got 6 and had 3 backwards, and it called 9 of the other 25 selective. Where all the functionals agreed it was right for 19 of 38. On 24 further cases it got 11, as does that same guess. This tests the slabs, the energies and that rule together, and says nothing of any one energy's accuracy. The simpler comparisons of rates that are given here weren't tested themselves, and neither they nor the methods' agreement should be read as a forecast of whether or where a film grows. Each surface is one small, ideal patch, which is taken to stay as it is. A rate is that of the most reactive site that was found, however scarce, so a face with few such sites can seem as reactive as one with many. Steps, grain boundaries, dirt, later reactions, the precursor's decomposition in the gas and the growth of nuclei are left out, so a ratio of first steps' rates isn't a film's selectivity. This method's transition states missed our check against measurements: r²SCAN+rVV10 put 18 of 19, mostly of small molecules on silicon and metals, lower against the gas than experiments do, and was off by 0.38 eV on average (76% of their mean size, or 3.7 decades in a rate at 250 °C), and rev-vdW-DF2 by 0.30 eV (59%). A second check judged r²SCAN+rVV10's mean errors by pass marks that we fixed beforehand. Its measurements are mostly of small molecules, and its desorptions mostly of weakly bound ones, near 200 K. The 55 free-energy barriers to desorption from metals were 22% off, mostly too high, which passes, but is no better than guessing one value for all (rev-vdW-DF2 was 30% off, mostly too low, and misses). Without Au and Ag r²SCAN+rVV10's error is 32%, which would miss. The 31 on bare oxides and graphite were 18% off, which passes (rev-vdW-DF2 was 29% off, and misses). The 20 prefactors of desorption were 1.5 decades off, mostly too high, which only just passes, but is no better than guessing one value for all. The 16 free-energy barriers to a first reaction on metals were 26% off, mostly too low, which misses (rev-vdW-DF2 was 26% off, mostly too low, and misses). The 14 free-energy barriers to a layer's decomposition on metals were 51% off, mostly too high, which misses, and is no better than guessing one value for all (rev-vdW-DF2 was 50% off, and misses). The worst was four times too high, in a perfect layer that left its fragments no free site, and 3 more layers gave no value. The 10 chances that a precursor reacts at a collision were 4.2 decades off, too high in 8, which misses, and is no better than guessing one value for all (rev-vdW-DF2 was 4.0 decades off, too high in 8, and misses). About half of those references are our estimates from the dose that saturates a face, whereas the calculation is for its best site. The 12 chances that H₂ or CH₄ reacts at a collision with a metal were 1.6 decades off, too high in 12, which passes (rev-vdW-DF2 was 1.0 decades off, too high in 10, and passes). The 43 full layers' densities were 27% off, which misses. On metals the outcome was right for 42 of 43 molecules that react on heating, and 18 of 27 that leave whole, which misses. Another 5 of its slowest cases hadn't ended. No rate was checked for a precursor of Mo, Ru or Hf, on a native oxide, or for any precursor on a layer. The SiO₂ slab isn't in its lowest form. The values here count from the slab as it was prepared, unless they say otherwise.", "definitions": "Energies are electronic ones, in eV, with no zero-point term. A binding energy, a top and a reaction energy count from the surface and the molecule apart, and are negative where they lie lower. A reaction's top is its highest saddle, or what stands in for one, and its products may lie higher still. Its barrier is that top above the whole molecule's bound state, as it's given. No barrier was searched between that state and the gas or a path's start, so the desorption barrier is taken as the binding's size. A reaction's values are those of the site where its path was followed, and its product may lie lower at another. A table of the fastest reaction's rates takes each method's own fastest at each temperature. But on a layer each reaction's way in from the gas was followed too, and gives the top where it's the harder step. A layer's loss counts from the intact layer, with any co-reactant apart. It's that of one of the better-held molecules, so a weaker one may go sooner, and the last ones later. A method that has no value for it is given r²SCAN+rVV10's in the fates. Those and the uptakes are a freshly dosed layer's, before any co-reactant. A star marks what is bound to the surface, and ·H a molecule or ligand that has taken up a hydrogen.", "rates": {"about": "Rates are by transition-state theory, from each named method's energies on r²SCAN+rVV10's structures, with a value for each temperature. The spread is the range of the methods' logarithms. rev-vdW-DF2 and optB88-vdW are close kin, so their agreement shows little. Gases are ideal, with their translation, rigid rotation, symmetry number and spin. Calculated vibrations are r²SCAN+rVV10's harmonic ones, of the whole molecule and of the surface's light atoms that it engages. A small imaginary one counts as real, and any under 50 cm⁻¹ is raised to that. Vibrations from the clean face are r²SCAN+rVV10's harmonic ones for the same sort of state without the inhibitor, so they leave out any entropy that crowding takes. Estimated vibrations come from a rule of ours, which turns a gas's rigid motions into soft vibrations and is fitted to calculated ones, so their prefactors are only typical ones. On 919 calculated states, most of them outside that fit, it misses the free energy's thermal part by 12% on average (about 13-fold in a rate at 280 °C), and by far more with bulky ligands, so it's shifted to match a like calculated state where there is one. Every site is taken to cover 0.2 nm², to match the calculated one, to ignore its neighbours and to trap each molecule that strikes it while it's empty. Desorption follows from that by detailed balance. “At once” marks a constant over kT/h, about 10¹³ s⁻¹, where this theory fails and no spread is given. A reaction's rate is how fast an unreacted site is converted for good, if that were its only reaction. A product can fall back until its by-product leaves, or until a further step uses it up, which is assumed to take a second. Only the time that a site spends unreacted is counted, so a rate can exceed that step's. A layer's group that leaves as a molecule counts as lost only once it's in the gas. The rate includes the wait for a molecule, so it can't exceed the collisions, and methods that all reach that limit may still differ on the barrier. Tunnelling, other conformers and a weakly bound molecule's free gliding are left out, so the spread isn't the whole error. These are single steps on an ideal face, and not rates of growth.", "celsius": [250, 400, 550], "pressures_Pa": {"precursor": 10, "inhibitor": 100, "co-reactant": 100}}, "surfaces": {"oxidised Cu": {"is": "Cu₂O(100) with 5.6 bridging OH per nm² (a model of copper's native oxide)", "note": "A real native oxide is disordered, can have Cu(II) at its top, and has the metal beneath it. This slab has none of those, and no Cu that lacks a bond.", "slab's_band_edges_from_the_vacuum_eV": {"r²SCAN+rVV10": {"highest_filled": -4.16, "lowest_empty": -3.0}, "HSE06-D3(BJ)": {"highest_filled": -4.9, "lowest_empty": -2.51}}}, "SiO₂": {"is": "amorphous SiO₂ with 4.1 OH per nm²", "note": "This is one patch of 1.5 nm² of one glass, whose sites differ from each other and from other patches'. It has strained small rings, and hollows about 5 Å deep.", "slab's_band_edges_from_the_vacuum_eV": {"r²SCAN+rVV10": {"highest_filled": -8.15, "lowest_empty": -1.93}, "HSE06-D3(BJ)": {"highest_filled": -9.09, "lowest_empty": -1.75}}}}, "precursor_on_the_clean_surfaces": {"oxidised Cu": {"doubts": ["Some of these results are doubtful; see the notes after them."], "whole_molecule": {"held_by": "1 bond between its Mo and the face's O, 1 bond between its Cl and the face's Cu and 2 hydrogen bonds between its Cl and the face's H", "shortest_distances_Å": {"its Mo to the face's O": 2.02, "its Cl to the face's Cu": 2.34, "its Cl to the face's H": 2.41}, "its_most_stretched_bond": "Mo–Cl, by 8%", "bader_charge_of_the_bound_molecule_e": -0.99, "binding_energy_eV": {"r²SCAN+rVV10": -2.88, "rev-vdW-DF2": -1.85, "optB88-vdW": -2.1, "HSE06-D3(BJ)": -2.59, "spread": "1.03 eV (36%)"}, "vibrations": "calculated", "desorption": {"log10_prefactor_per_second_at_400_C": 17.3, "log10_rate_constant_per_second": {"r²SCAN+rVV10": [-9.3, -3.3, 0.4], "rev-vdW-DF2": [0.6, 4.4, 6.7], "optB88-vdW": [-1.7, 2.5, 5.2], "HSE06-D3(BJ)": [-6.5, -1.2, 2.1], "spread": [9.9, 7.7, 6.3]}}}, "fastest_reaction_by_r²SCAN+rVV10_at_400_C": {"equation": "O–H* + MoCl₅ → O–MoCl₄* + HCl", "sort": "exchange of its Cl with the face's O–H", "lengths_at_its_top_Å": {"O–H, parting": 1.51, "H–Cl, forming": 1.38, "Mo–O, forming": 1.98}, "reaction_energy_with_the_by_product_in_the_gas_eV": {"r²SCAN+rVV10": -2.29, "rev-vdW-DF2": -1.66, "optB88-vdW": -1.86, "HSE06-D3(BJ)": -2.23, "spread": "0.63 eV (28%)"}, "desorption_barrier_of_the_by_product_eV": {"r²SCAN+rVV10": 0.49, "rev-vdW-DF2": 0.36, "optB88-vdW": 0.42, "HSE06-D3(BJ)": 0.43, "spread": "0.13 eV (27%)"}, "vibrations": "calculated", "log10_prefactor_per_second_at_400_C": 13.6, "notes_on_the_results": {"doubts": ["A path with a saddle 0.15 eV lower was passed over, for its poorer product or its other stages."]}}, "other_reactions": [{"equation": "MoCl₅ → MoCl₄* + Cl*", "doubts": ["Some of these results are doubtful; see the notes after them."], "notes_on_the_results": {"doubts": ["At 400 °C its product mostly falls back.", "Another proposed path, which might be lower, came to nothing in DFT.", "The total spin changes on its way, and that crossing wasn't calculated.", "Its product is only a shoulder just past the saddle, and no settled form of it was found."]}}], "notes_on_the_results": {"doubts": ["The face has rearranged under the bound molecule, in that 1 of its Cu–O bonds parted. The binding includes that, and no barrier to it was searched for.", "In r²SCAN+rVV10 both the bound molecule and the face have gained spin, so an electron has probably moved between them, and the binding includes that."]}}, "SiO₂": {"cell": "1.45 nm², 101 atoms before the gas, 1×1 k-points and 540 eV", "whole_molecule": {"held_by": "1 bond between its Mo and the face's O and 1 hydrogen bond between its Cl and the face's H", "shortest_distances_Å": {"its Mo to the face's O": 2.28, "its Cl to the face's H": 2.11}, "bader_charge_of_the_bound_molecule_e": -0.04, "binding_energy_eV": {"r²SCAN+rVV10": -1.08, "rev-vdW-DF2": -0.9, "optB88-vdW": -1.18, "HSE06-D3(BJ)": -1.15, "spread": "0.28 eV (26%)"}, "vibrations": "calculated", "desorption": {"log10_prefactor_per_second_at_400_C": 17.6, "log10_rate_constant_per_second": {"r²SCAN+rVV10": [8.3, 10.4, 11.7], "rev-vdW-DF2": [10.0, 11.7, 12.8], "optB88-vdW": [7.4, 9.7, 11.1], "HSE06-D3(BJ)": [7.6, 9.9, 11.3], "spread": [2.6, 2.0, 1.7]}}}, "fastest_reaction_by_r²SCAN+rVV10_at_400_C": {"equation": "O–H* + MoCl₅ → O–MoCl₄* + HCl", "doubts": ["Some of these results are doubtful; see the notes after them."], "sort": "exchange of its Cl with the face's O–H", "lengths_at_its_top_Å": {"O–H, parting": 1.83, "H–Cl, forming": 1.31, "Mo–O, forming": 1.96}, "reaction_energy_with_the_by_product_in_the_gas_eV": {"r²SCAN+rVV10": -0.2, "rev-vdW-DF2": -0.15, "optB88-vdW": -0.4, "HSE06-D3(BJ)": -0.35, "spread": "0.25 eV (125%)"}, "the_same_with_the_product_settled_to_a_lower_form_which_the_rates_do_not_use_eV": {"r²SCAN+rVV10": -0.67, "rev-vdW-DF2": -0.5, "optB88-vdW": -0.65, "HSE06-D3(BJ)": -0.72, "spread": "0.22 eV (33%)"}, "desorption_barrier_of_the_by_product_eV": {"r²SCAN+rVV10": 0.34, "rev-vdW-DF2": 0.31, "optB88-vdW": 0.4, "HSE06-D3(BJ)": 0.37, "spread": "0.09 eV (26%)"}, "vibrations": "calculated", "log10_prefactor_per_second_at_400_C": 13.3, "notes_on_the_results": {"doubts": ["Another proposed path, which might be lower, came to nothing in DFT."]}}, "other_reactions": [{"equation": "MoCl₅ → MoCl₄* + Cl*", "no_result": "DFT followed it, but its top, its product or its rate was unsound, so its values are left out. As calculated it wasn't clearly faster than those that are given, though it might be."}]}}, "inhibitor_on_the_clean_surfaces": {"oxidised Cu": {"whole_molecule": {"held_by": "1 hydrogen bond between its S and the face's H and 1 hydrogen bond between its H and the face's O", "shortest_distances_Å": {"its S to the face's H": 2.3, "its H to the face's O": 2.15}, "bader_charge_of_the_bound_molecule_e": 0.01, "binding_energy_eV": {"r²SCAN+rVV10": -0.78, "rev-vdW-DF2": -0.67, "optB88-vdW": -0.83, "HSE06-D3(BJ)": -0.86, "spread": "0.19 eV (24%)"}, "vibrations": "calculated", "desorption": {"log10_prefactor_per_second_at_400_C": 17.0, "log10_rate_constant_per_second": {"r²SCAN+rVV10": [10.8, 12.2, 13.1], "rev-vdW-DF2": [11.9, 13.1, "at once"], "optB88-vdW": [10.3, 11.8, 12.8], "HSE06-D3(BJ)": [10.0, 11.6, 12.6], "spread": [1.9, 1.5, null]}}}, "fastest_reaction_by_r²SCAN+rVV10_at_400_C": {"equation": "OH* + BuSH → SBu* + H₂O", "sort": "condensation of its S–H with the face's O–H group", "lengths_at_its_top_Å": {"S–H, parting": 1.42, "H–O, forming": 1.63, "Cu–S, forming": 2.21}, "desorption_barrier_of_the_by_product_eV": "The products lie under 0.1 eV higher apart than where the path ended, which may be a strained state.", "vibrations": "calculated", "log10_prefactor_per_second_at_400_C": 12.5}, "other_reactions": [{"equation": "BuSH → SBu* + H*, by S–H scission", "doubts": ["Some of these results are doubtful; see the notes after them."], "notes_on_the_results": {"doubts": ["At 400 °C its product mostly falls back.", "Its reaction energy is that of a lower form of the product, to which no way was calculated."]}}]}, "SiO₂": {"cell": "1.45 nm², 101 atoms before the gas, 1×1 k-points and 540 eV", "whole_molecule": {"held_by": "2 hydrogen bonds between its S and the face's H", "shortest_distances_Å": {"its S to the face's H": 2.17}, "bader_charge_of_the_bound_molecule_e": 0.09, "binding_energy_eV": {"r²SCAN+rVV10": -0.94, "rev-vdW-DF2": -0.9, "optB88-vdW": -1.14, "HSE06-D3(BJ)": -1.03, "ωB97M-V": -0.94, "spread": "0.24 eV (26%)"}, "vibrations": "calculated", "desorption": {"log10_prefactor_per_second_at_400_C": 17.2, "log10_rate_constant_per_second": {"r²SCAN+rVV10": [9.5, 11.2, 12.3], "rev-vdW-DF2": [9.9, 11.6, 12.6], "optB88-vdW": [7.5, 9.7, 11.1], "HSE06-D3(BJ)": [8.6, 10.6, 11.8], "ωB97M-V": [9.5, 11.3, 12.3], "spread": [2.4, 1.9, 1.5]}}}, "fastest_reaction_by_r²SCAN+rVV10_at_400_C": {"equation": "OH* + BuSH → SBu* + H₂O", "sort": "condensation of its S–H with the face's O–H group", "lengths_at_its_top_Å": {"S–H, parting": 1.68, "Si–O, parting": 1.74, "H–O, forming": 1.16, "Si–S, forming": 2.47}, "desorption_barrier_of_the_by_product_eV": {"r²SCAN+rVV10": 0.2, "rev-vdW-DF2": 0.06, "optB88-vdW": 0.13, "HSE06-D3(BJ)": 0.06, "ωB97M-V": 0.17, "spread": "0.14 eV (70%)"}, "vibrations": "calculated", "log10_prefactor_per_second_at_400_C": 11.9}, "other_reactions": [{"equation": "BuSH → SBu* + H*, by S–H scission, opening one of the face's Si–O bonds", "notes_on_the_results": {"doubts": ["At 400 °C its product mostly falls back.", "A path with a saddle 0.12 eV lower was passed over, for its poorer product or its other stages."]}}]}}, "inhibitor_layers": {"oxidised Cu": {"form": "a layer of C₄H₉S from BuSH, held by S–Cu bonds, in place of some of the face's OH (BuSH + OH* → C₄H₉S* + H₂O)", "molecules_in_the_cell": 8, "molecules_per_nm2": 5.6, "height_Å": 5.9, "bonds_to_the_face": {"S–Cu": {"for_each_molecule": 2.0, "mean_Å": 2.13}}, "share_of_the_face_hidden_from_above": 1.0, "widest_opening_from_above_Å": 0.0, "widest_opening_with_one_missing_Å": 1.2, "energy_of_adding_the_first_eV": {"r²SCAN+rVV10": -1.26, "rev-vdW-DF2": -1.15, "optB88-vdW": -1.21, "HSE06-D3(BJ)": -1.46, "spread": "0.31 eV (25%)"}, "loss_by_heat": {"equation": "C₄H₉S* → C₄H₈ + SH*", "reaction_energy_with_the_by_product_in_the_gas_eV": {"r²SCAN+rVV10": 1.5, "rev-vdW-DF2": 1.35, "optB88-vdW": 1.53, "HSE06-D3(BJ)": 1.52, "spread": "0.18 eV (12%)"}, "vibrations": "calculated", "log10_rate_per_molecule_per_second": {"r²SCAN+rVV10": [-9.5, -4.4, -1.2], "rev-vdW-DF2": [-9.3, -4.3, -1.1], "optB88-vdW": [-9.9, -4.8, -1.5], "HSE06-D3(BJ)": [-14.1, -8.0, -4.1], "spread": [4.8, 3.7, 3.0]}}, "loss_by_H₂": {"equation": "C₄H₉S* + H₂ → BuSH + H*", "doubts": ["Some of these results are doubtful; see the notes after them."], "reaction_energy_with_the_by_product_in_the_gas_eV": {"r²SCAN+rVV10": 1.47, "rev-vdW-DF2": 1.38, "optB88-vdW": 1.64, "HSE06-D3(BJ)": 1.57, "ωB97M-V": 1.73, "spread": "0.35 eV (24%)"}, "vibrations": "calculated", "log10_rate_per_molecule_per_second": {"r²SCAN+rVV10": [-11.9, -8.3, -6.0], "rev-vdW-DF2": [-12.4, -8.7, -6.3], "optB88-vdW": [-13.0, -9.1, -6.7], "HSE06-D3(BJ)": [-13.4, -9.5, -7.0], "ωB97M-V": [-16.1, -11.6, -8.7], "spread": [4.2, 3.3, 2.7]}, "notes_on_the_results": {"doubts": ["A stretch of its way has no located saddle, and a higher one may lie there.", "This is of H₂'s binding. No bound state of the whole molecule was found."]}}}, "SiO₂": {"form": "a layer of C₄H₉S from BuSH, held by S–Si bonds, in place of some of the face's OH (BuSH + OH* → C₄H₉S* + H₂O)", "molecules_in_the_cell": 5, "molecules_per_nm2": 3.4, "height_Å": 3.5, "bonds_to_the_face": {"S–Si": {"for_each_molecule": 1.0, "mean_Å": 2.11}}, "share_of_the_face_hidden_from_above": 0.94, "widest_opening_from_above_Å": 1.6, "widest_opening_with_one_missing_Å": 2.4, "face's_protons_left_in_the_cell": {"O–H": 1}, "energy_of_adding_the_first_eV": {"r²SCAN+rVV10": 0.24, "rev-vdW-DF2": 0.19, "optB88-vdW": 0.06, "HSE06-D3(BJ)": 0.06, "ωB97M-V": 0.2, "spread": "0.18 eV (75%)"}, "notes_on_the_results": {"doubts": ["By r²SCAN+rVV10 this form wouldn't be taken up in 100 s at 100 Pa and then stay for a second, between 100 and 300 °C, so the layer may not form.", "At 200 °C, with the inhibitor at 100 Pa and what it gives off at 0.1 Pa, this layer's free energy is about 1.7 eV a cell above that of the clean face, by r²SCAN+rVV10 and a lone molecule's thermal terms. So it would fill only with more of the inhibitor, or less of that gas."]}}}, "precursor_on_a_full_layer": {"oxidised Cu": {"doubts": ["Some of these results are doubtful; see the notes after them."], "not_searched": ["The layer leaves no site for exchange of its Cl with the face's O–H.", "The clean face's reaction MoCl₅ → MoCl₄* + Cl* wasn't searched here."], "whole_molecule": {"held_by": "the charge that it has traded with the surface, with no bond or hydrogen bond, going by distances", "shortest_distances_Å": {"its Cl to an inhibitor's H": 2.68}, "height_of_its_Mo_above_the_undisturbed_layer's_highest_heavy_atom_Å": 2.9, "bader_charge_of_the_bound_molecule_e": -0.49, "binding_energy_eV": {"r²SCAN+rVV10": -0.96, "rev-vdW-DF2": -0.76, "optB88-vdW": -0.99, "HSE06-D3(BJ)": -0.68, "spread": "0.31 eV (32%)"}, "vibrations": "estimated", "desorption": {"log10_prefactor_per_second_at_400_C": 16.5, "log10_rate_constant_per_second": {"r²SCAN+rVV10": [8.6, 10.4, 11.5], "rev-vdW-DF2": [10.6, 11.9, 12.8], "optB88-vdW": [8.4, 10.2, 11.4], "HSE06-D3(BJ)": [11.3, 12.5, 13.2], "spread": [2.9, 2.3, 1.8]}}}, "notes_on_the_results": {"doubts": ["The bound precursor is partly or wholly an ion, with no bond to the face or the layer. Such ions repel, so this binding holds only for about one to a cell, and doesn't show that they would fill the sites.", "D3's coefficients for Mo switch near these structures, by a step of about 0.17 eV for each such atom, so HSE06-D3(BJ)'s values are less sure."]}}, "SiO₂": "It wasn't calculated, since this layer isn't shown to stay at any of these temperatures, by any of the methods."}, "precursor_on_a_layer_with_one_molecule_missing": {"oxidised Cu": {"doubts": ["Some of these results are doubtful; see the notes after them."], "not_searched": ["The clean face's reaction MoCl₅ → MoCl₄* + Cl* wasn't searched here."], "whole_molecule": {"held_by": "bonding of its Mo to the face's O and bonding of its Cl to the face's Cu", "shortest_distances_Å": {"its Cl to the face's Cu": 2.64, "its Mo to the face's O": 2.16}, "height_of_its_Mo_above_the_undisturbed_layer's_highest_heavy_atom_Å": -2.8, "bader_charge_of_the_bound_molecule_e": -0.99, "binding_energy_eV": {"r²SCAN+rVV10": -1.71, "rev-vdW-DF2": -0.93, "optB88-vdW": -1.19, "HSE06-D3(BJ)": -1.62, "spread": "0.78 eV (46%)"}, "vibrations": "estimated", "desorption": {"log10_prefactor_per_second_at_400_C": 18.1, "log10_rate_constant_per_second": {"r²SCAN+rVV10": [1.9, 5.6, 7.8], "rev-vdW-DF2": [9.4, 11.4, 12.6], "optB88-vdW": [6.9, 9.5, 11.0], "HSE06-D3(BJ)": [2.8, 6.3, 8.4], "spread": [7.5, 5.8, 4.8]}}}, "fastest_reaction_by_r²SCAN+rVV10_at_400_C": {"equation": "O–H* + MoCl₅ → O–MoCl₄* + HCl", "sort": "exchange of its Cl with the face's O–H", "lengths_at_its_top_Å": {"O–H, parting": 1.75, "H–Cl, forming": 1.35, "Mo–O, forming": 1.97}, "reaction_energy_with_the_by_product_in_the_gas_eV": {"r²SCAN+rVV10": -0.88, "rev-vdW-DF2": -0.49, "optB88-vdW": -0.67, "HSE06-D3(BJ)": -0.91, "spread": "0.42 eV (48%)"}, "desorption_barrier_of_the_by_product_eV": "The products lie under 0.1 eV higher apart than where the path ended, which may be a strained state.", "vibrations": "calculated and from the clean face and estimated", "log10_prefactor_per_second_at_400_C": 13.2}, "notes_on_the_results": {"doubts": ["D3's coefficients for Mo switch near these structures, by a step of about 0.14 eV for each such atom, so HSE06-D3(BJ)'s values are less sure."]}}, "SiO₂": "It wasn't calculated, since this layer isn't shown to stay at any of these temperatures, by any of the methods."}, "comparison": {"about": "These are calculated steps on ideal slabs, and no forecast of whether or where a film grows, even where the methods agree. A rule that we built on such steps called 22 of 50 published cases of selective deposition rightly (44%), where always saying “no selectivity” gets 25. What follows comes from the same states as the rates above. The precursor's uptake is how often an empty site gains it for at least a second. Where the bound molecule stays that long, every collision is assumed to count, less any that a calculated saddle before that state turns back. Otherwise it's the collisions times the chance of its likeliest reaction that leaves its central atom there. It has a range where a product can fall back or carry that atom off, or where the whole molecule, if it ignored its neighbours, would fill most sites but leaves within a second, as the further step that uses that state up takes a second or no time. Where r²SCAN+rVV10 has a by-product leave within that second, its calculated exit is the further step, and gives no range. By our own criterion the inhibitor stays where a lone molecule takes the layer's form within 100 s at 100 Pa, and then can't return to the gas within a second. A form that loses an H to a metal, or an acidic one to a bare metallic nitride's N or a metal's adsorbed O (whose hop to the metal is assumed), stays instead unless it's over 0.2 eV uphill in free energy, with that H adsorbed or gone as H₂ at 0.1 Pa, and always where we lack the H's energy. The layer is then taken to be complete, unless heat removes one of its molecules, or takes one over the top of a scission on a metal (other than a β hydrogen's), within a second, which may only thin it, and the precursor then has no rate. Nor has it where a form that wouldn't last crosses such a top, or loses one of two fragments other than H, sooner than it returns to the gas. Otherwise, where no form stays the surface is taken to be clean, though a few molecules may still break there, and where only another form does, whose layer wasn't calculated, the precursor has no rate. A layer is full by our own cut-off on what a further molecule gains, and a missing molecule's site is as it was before the inhibitor came. Further bonds, cross-links and reactions of a molecule's leftover ligands are left out, and only a few sorts of loss were searched. A form that has given off a by-product is assumed not to return, though on a hydroxylated oxide it might, by taking a neighbouring OH's proton.", "the_inhibitor's_fate": {"oxidised Cu": {"r²SCAN+rVV10": ["stays", "stays", "stays"], "rev-vdW-DF2": ["stays", "stays", "stays"], "optB88-vdW": ["stays", "stays", "stays"], "HSE06-D3(BJ)": ["stays", "stays", "stays"]}, "SiO₂": {"r²SCAN+rVV10": ["reacts too slowly to stay", "reacts too slowly to stay", "reacts too slowly to stay"], "rev-vdW-DF2": ["reacts too slowly to stay", "reacts too slowly to stay", "reacts too slowly to stay"], "optB88-vdW": ["reacts too slowly to stay", "reacts too slowly to stay", "reacts too slowly to stay"], "HSE06-D3(BJ)": ["reacts too slowly to stay", "reacts too slowly to stay", "reacts too slowly to stay"], "ωB97M-V": ["reacts too slowly to stay", "reacts too slowly to stay", "reacts too slowly to stay"]}}, "log10_of_the_precursor's_uptake_on_oxidised Cu_over_that_on_SiO₂": {"without the inhibitor": {"r²SCAN+rVV10": [1.0, 1.8, 2.2], "rev-vdW-DF2": [2.0, 2.5, 2.8], "optB88-vdW": [0.0, 0.4, 1.0], "HSE06-D3(BJ)": [0.3, 1.1, 1.6], "spread": [2.0, 2.1, 1.8]}}, "at_400_C": {"the inhibitor": "By r²SCAN+rVV10, on oxidised Cu the inhibitor stays, and on SiO₂ it reacts too slowly to stay.", "without the inhibitor": "By r²SCAN+rVV10, on oxidised Cu the precursor binds by 2.9 eV and stays, and is assumed to be taken up at every collision, which is an upper limit, as any barrier on its way in is left out. On oxidised Cu the face has to rearrange to reach its bound state. On SiO₂ the precursor is taken up by reacting (O–H* + MoCl₅ → O–MoCl₄* + HCl), at about 10^2 s⁻¹. On SiO₂ that reaction may have an easier way than the one that is given, so the rate may be too low. Its calculated uptake is at least tenfold faster on oxidised Cu by r²SCAN+rVV10, rev-vdW-DF2 and HSE06-D3(BJ), but within tenfold on the two by optB88-vdW. It's over 1 s⁻¹ on both by all 4 methods."}}, "run_times": {"about": "Measured hours of all the calculations that this pair draws on, most of which other records share. A card is a GPU.", "programs": ["dft", "dft", "PET-MAD-S 1.6.0", "dft-python", "simple-dftd3 1.7"], "r²SCAN+rVV10": {"core_hours": 807.54}, "rev-vdW-DF2": {"core_hours": 52.0}, "optB88-vdW": {"core_hours": 61.63}, "HSE06-D3(BJ)": {"core_hours": 7.71, "card_hours": 0.62}, "ωB97M-V": {"core_hours": 17.87, "card_hours": 0.24}, "searches, and other runs": {"core_hours": 381.74, "card_hours": 0.25}}}